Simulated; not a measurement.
{"formula": "BaSe3", "space_group": "P-42_1m", "property": "point defect", "of": {"defect": "Br on Se's site", "site": ["Se", "4e", 0.1917, 0.6917, 0.4848]}, "method": {"name": "r²SCAN+rVV10 supercell at one k-point, searched from several starting structures in PBEsol, corrected for its size, and set against HSE06's band edges", "program": "VASP 6.6.1, with our DFT code for the band edges and the permittivity, and pydefect 0.10.1 for the correction", "known_error": "Twenty donors' levels were 0.15 eV from measured ones on average, but the seven deeper than 0.1 eV were 0.4 off and the worst 1.4; formation energies were 0.5 eV off for Schottky and Frenkel pairs, nearly all in halides, and a like calculation of neutral oxygen vacancies was 0.8 eV off."}, "notes": ["Charges from +1 to −1 were calculated, in a supercell of 48 atoms whose images lie 10.3 Å apart. There, at one mean-value k-point, away from Γ, VASP relaxed eleven defect structures with PBEsol, and then, with r²SCAN+rVV10, the best at each charge that the defect held. A relaxation stops, often at its first step in the second functional, once it is predicted to gain under 4 meV more in the first or 8 meV in the second, and that gain is counted. One that runs out of steps may have up to 50 meV left. The size correction (after Kumagai and Oba) uses a static permittivity of 12.3 to 13.9 by axis. Of two sites it is on the one that is lowest at a charge of +1, by 1.15 eV in PBEsol. Its other charges were started only there, and on another site its levels may differ.", "Br₂ is taken as no richer than at 1000 K and 1 bar, and all else is at 0 K.", "Only the nearest neighbours are listed, so longer bonds may be left out.", "The remaining notes are on the crystal's structure and ground state.", "The gap in r²SCAN+rVV10 is typically 20 to 30% too narrow, by our tests."], "caution": "Some of these results are doubtful; see the notes after them.", "structure": {"cell": {"a": 7.297, "c": 4.233}, "sites": [["Ba", "2a", 0, 0, 0], ["Se", "2c", 0, 0.5, 0.1713], ["Se", "4e", 0.1917, 0.6917, 0.4848]], "relaxed_in": "r²SCAN+rVV10", "starting_structure": "a measured one from the Crystallography Open Database"}, "values": {"host_band_gap_eV": 1.91, "stable_charges": [1, 0, -1], "transition_levels": [{"charges": "+1/0", "above_valence_band_eV": 0.78, "below_conduction_band_eV": 1.13}, {"charges": "0/-1", "above_valence_band_eV": 1.19, "below_conduction_band_eV": 0.73}], "formation_energy_with_fermi_level_at_valence_band_top_eV": {"+1": 0.23, "0": 1.02, "-1": 2.2}, "formation_energy_with_fermi_level_in_mid_gap_eV": 1.02, "growth_for_these_energies": {"favours_the_defect": "most", "chemical_potentials_from_elements_at_0_K_eV": {"Br": -1.3, "Se": 0.0}, "in_equilibrium_with": ["elemental Se", "solid BaBr₂ from the Materials Project"]}, "unpaired_electrons": {"+1": 0, "0": 1, "-1": 0}, "capture_of_a_carrier": {"charge_before": 1, "captures": "electron", "zero_phonon_line_eV": 1.13, "relaxation_energy_eV": 0.74, "mean_phonon_energy_meV": 15, "huang_rhys_factor": 48.0, "classical_barrier_to_nonradiative_capture_eV": 0.05, "emission_peak_if_radiative_eV": null, "emission_width_at_300_K_eV": null}}, "ground_state": {"method": "r²SCAN+rVV10", "program": "our DFT code", "energy_above_hull_meV_per_atom": 0, "magnetic_order": "none"}, "notes_on_the_results": {"notes": ["Aligned by the mean electrostatic potential, HSE06's valence-band top lies 0.35 eV below r²SCAN+rVV10's, and its conduction-band bottom 0.29 eV above r²SCAN+rVV10's, whose gap is 1.28 eV with the supercell's settings. Unless it is said below, a deep level stays put while those edges move, so its depth changes by that edge's shift.", "At a charge of +1, it has 3 Se at 2.95 to 3.58 Å and 4 Ba at 3.38 to 3.45 Å, where Se had 3 Se at 2.38 to 3.52 Å and 4 Ba at 3.35 to 3.43 Å. At a charge of 0, with one unpaired electron and 51% of the atoms' spin on one Se, it has 6 Se at 3.09 to 3.77 Å and 4 Ba at 3.33 to 3.39 Å, where Se had 6 Se at 2.38 to 3.75 Å and 4 Ba at 3.35 to 3.43 Å. At a charge of −1, it has 4 Ba at 3.20 to 3.42 Å and 7 Se at 3.27 to 3.84 Å, where Se had 7 Se at 2.38 to 3.75 Å and 2 Ba at 3.35 Å, and lies 0.4 Å off the site.", "At a charge of +1 the defect can capture an electron from the conduction-band bottom, which frees 1.13 eV. The atoms then move, by 6.5 amu^½ Å in mass-weighted distance, and give 0.74 eV to phonons, so the emission peaks at 0.39 eV. Of that relaxation, 0.09 eV is the correction for the cell's size, mostly for the ions' polarisation beyond it. The motion and its forces are only those within the cell. By the forces that set off that motion, the phonons' mean energy is 15 meV, and so the Huang–Rhys factor is 48. That makes the band 0.25 eV wide at half its height in the cold, and 0.47 eV at 300 K. The two states' parabolas cross 0.05 eV up, which is the classical barrier to capture without light. Any error in HSE06's gap passes into these energies. Stiff modes rule the phonons' mean energy, so the Huang–Rhys factor is a lower bound. By these energies so much of what the capture frees goes to phonons that it would hardly give light, so its peak and width are only for information. In our tests in GaN, this method's emission peaks were 0.15 to 0.9 eV too low.", "The remaining notes are on the crystal's structure and ground state.", "Learned potentials relaxed some other structures of this formula and put them higher, and DFT didn't calculate them, so one may still be lower."]}, "run_times": {"this_property": ["Our DFT code, r²SCAN single point, 2 runs (8 atoms): 6 s (48 k-points) and 14 s (160 k-points) on 4 vCPUs (Intel Xeon 6975P-C).", "Our DFT code, r²SCAN single point with band energies, 5 runs (8 atoms): from 6 s (48 k-points, bands at 6 k-points) to 34 s (48 k-points, bands at 47 k-points) on 4 vCPUs, summing to 68 s.", "Our DFT code, HSE06 single point with band energies (8 atoms, 64 k-points, bands at 1 k-point): 53 s on 16 vCPUs (AMD EPYC).", "Our DFT code, r²SCAN DFPT Γ-point phonons, permittivity and Born charges with their ground state (8 atoms, 90 k-points, further k-points of its own for the field's response): 52 s on 16 vCPUs (AMD EPYC).", "pydefect, finite-size charge corrections, 11 runs: 2 to 3 s each on 4 vCPUs, summing to 31 s.", "Its runs, timed or not, include those on the perfect crystal, and any on an element, but not those behind its hull of competing phases."]}}